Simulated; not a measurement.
{"formula": "Y6AsS5", "space_group": "C2/m", "property": "plasma frequency and Fermi velocity", "method": {"name": "r²SCAN", "program": "The DFT code and BoltzTraP2 26.3.1", "known_error": "In our tests on 28 metals, its plasma frequencies missed the measured ones by 13% in the median and were mostly too high, most of all in the magnets Fe and FeSn, at 1.7 and 2.6 times the measured."}, "notes": ["BoltzTraP2 interpolated the bands from 14274 irreducible k-points. The sums over the Fermi surface are at 300 K, without spin–orbit coupling. The plasma frequency is Drude's, unscreened. All electrons are taken to have one mean free path λ, which isn't calculated. Correlations that make electrons heavier are left out."], "structure": {"cell": {"a": 6.833, "b": 11.848, "c": 6.827, "beta": 109.55}, "sites": [["Y", "4i", 0.2516, 0, 0.7472], ["Y", "8j", 0.2479, 0.3324, 0.7471], ["As", "2a", 0, 0, 0], ["S", "2d", 0, 0.5, 0.5], ["S", "4g", 0, 0.333, 0], ["S", "4h", 0, 0.166, 0.5]], "relaxed_in": "r²SCAN", "starting_structure": "a calculated one from the Alexandria database"}, "values": {"plasma_frequency_eV": 5.45, "rms_fermi_velocity_1e5_m_per_s": 7.63, "resistivity_times_mean_free_path_1e-16_ohm_m2": 13.4, "lowest_plasma_frequency_eV": 5.34, "highest_plasma_frequency_eV": 5.61, "resistivity_times_mean_free_path_along_best_axis_1e-16_ohm_m2": 12.9, "resistivity_times_mean_free_path_along_worst_axis_1e-16_ohm_m2": 13.8}, "ground_state": {"method": "r²SCAN", "program": "dft", "energy_above_hull_meV_per_atom": 1, "magnetic_order": "none"}, "notes_on_the_results": {"notes": ["The plasma frequency is 5.61 eV at 12° from the normal to the bc plane, 5.40 along b and 5.34 at 12° from c, with a root mean square of 5.45. On their own k-mesh, these sums have 0.42 states per eV and atom at the Fermi level.", "The resistivity times λ is 12.9 × 10⁻¹⁶ Ω m² at 13° from the normal to the bc plane, 13.6 along b and 13.8 at 13° from c, with a harmonic mean of 13.4."]}, "run_times": {"this_property": ["r²SCAN single point with band energies, 20 runs (12 atoms, 192 k-points): from 11 s (bands at 94 k-points) to 61 s (bands at 1,784 k-points) on 16 vCPUs (AMD EPYC), summing to 13 min.", "BoltzTraP2, band interpolation and Boltzmann transport, 4 runs (12 atoms, 6 bands): from 7 s (94 irreducible k-points) to 23 s (1,810 irreducible k-points) on 4 vCPUs (AMD EPYC), summing to 47 s.", "BoltzTraP2, band interpolation and Boltzmann transport, 2 runs (12 atoms, 6 bands): 57 s (4,906 irreducible k-points) and 11 min (14,274 irreducible k-points) on 32 vCPUs.", "Together these used 10 vCPU-hours."]}}